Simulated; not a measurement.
{"formula": "Nb12MoO33", "space_group": "P1", "property": "electronic permittivity and Born charges", "method": {"name": "HSE06 perturbation theory, with the ions held, on the structure from r²SCAN", "program": "dft", "known_error": "In our tests of HSE06 on 19 crystals without moments, the electronic permittivity was typically 2% from the measured one, and at worst 35% too low."}, "notes": ["The indices and the reflectance, at normal incidence, hold well below the gap and above the vibrations, and the polarisability is by Clausius and Mossotti's relation. A single permittivity is a mean over directions, and the single index and the reflectance follow from the mean electronic permittivity. The principal indices are listed lowest first, and the birefringence is their spread.", "Tensors have x along a and y in the plane of a and b, and a Born tensor is that of the atom at its site's listed position, with a row for each direction of the field. An element's sites are numbered in the structure's order.", "The structure's stability wasn't tested in HSE06.", "The remaining notes are on the crystal's structure and ground state.", "The gap in r²SCAN is typically 20 to 30% too narrow, by our tests."], "structure": {"cell": {"a": 3.822, "b": 11.373, "c": 15.068, "alpha": 83.55, "beta": 82.77, "gamma": 80.34}, "sites": [["Nb", "1a", 0, 0, 0], ["Nb", "1a", 0.0145, 0.2375, 0.6678], ["Nb", "1a", 0.0901, 0.4723, 0.3324], ["Nb", "1a", 0.1669, 0.9077, 0.7603], ["Nb", "1a", 0.2147, 0.1429, 0.4242], ["Nb", "1a", 0.3398, 0.8138, 0.5188], ["Nb", "1a", 0.6001, 0.7538, 0.0548], ["Nb", "1a", 0.7091, 0.4247, 0.1494], ["Nb", "1a", 0.7624, 0.66, 0.8134], ["Nb", "1a", 0.8244, 0.0953, 0.2413], ["Nb", "1a", 0.9137, 0.3302, 0.9059], ["Nb", "1a", 0.9329, 0.5676, 0.5737], ["Mo", "1a", 0.2133, 0.7838, 0.2868], ["O", "1a", 0.0124, 0.5293, 0.4425], ["O", "1a", 0.0357, 0.6541, 0.2727], ["O", "1a", 0.0713, 0.8041, 0.0556], ["O", "1a", 0.0872, 0.9426, 0.883], ["O", "1a", 0.1118, 0.063, 0.7119], ["O", "1a", 0.1369, 0.1846, 0.5365], ["O", "1a", 0.1607, 0.3093, 0.3679], ["O", "1a", 0.186, 0.4379, 0.1839], ["O", "1a", 0.2427, 0.7079, 0.8065], ["O", "1a", 0.2588, 0.8481, 0.6356], ["O", "1a", 0.2863, 0.9663, 0.4627], ["O", "1a", 0.3126, 0.0914, 0.2777], ["O", "1a", 0.3799, 0.3329, 0.918], ["O", "1a", 0.417, 0.6125, 0.5575], ["O", "1a", 0.4318, 0.7525, 0.3849], ["O", "1a", 0.4981, 0.8151, 0.1888], ["O", "1a", 0.5147, 0.9551, 0.0162], ["O", "1a", 0.5484, 0.2347, 0.6557], ["O", "1a", 0.6109, 0.4762, 0.2959], ["O", "1a", 0.6429, 0.6013, 0.1109], ["O", "1a", 0.6713, 0.7195, 0.938], ["O", "1a", 0.6868, 0.8597, 0.7672], ["O", "1a", 0.7386, 0.1297, 0.3897], ["O", "1a", 0.7663, 0.2583, 0.2058], ["O", "1a", 0.7888, 0.383, 0.0371], ["O", "1a", 0.8172, 0.5047, 0.8618], ["O", "1a", 0.8427, 0.625, 0.6906], ["O", "1a", 0.8617, 0.7635, 0.518], ["O", "1a", 0.8921, 0.9135, 0.3009], ["O", "1a", 0.9134, 0.0383, 0.1312], ["O", "1a", 0.9413, 0.1583, 0.9605], ["O", "1a", 0.9638, 0.2838, 0.7869], ["O", "1a", 0.9897, 0.4093, 0.6131]], "relaxed_in": "r²SCAN", "starting_structure": "a guess, made by putting other elements into another crystal's structure, and relaxing or resizing it with learned potentials"}, "values": {"electronic_permittivity": 4.7, "refractive_index": 2.17, "principal_refractive_indices": [2.149, 2.164, 2.192], "birefringence": 0.043, "reflectance_below_the_gap": 0.136, "electronic_polarisability_Å3_per_formula_unit": 84.1, "electronic_permittivity_tensor": [[4.62, 0.01, 0.03], [0.01, 4.69, 0.04], [0.03, 0.04, 4.79]], "born_charges_e": [{"site": "Nb1", "mean": 7.6, "tensor": [[7.15, 0.16, 0.03], [0.01, 7.28, 0.85], [-0.02, 0.88, 8.39]]}, {"site": "Nb2", "mean": 8.55, "tensor": [[9.15, 0.12, 0.33], [0.13, 8.34, -0.25], [0.46, 0.13, 8.15]]}, {"site": "Nb3", "mean": 7.29, "tensor": [[7.03, 0.35, -0.18], [-0.06, 8.17, 0.08], [0.21, 0.23, 6.66]]}, {"site": "Nb4", "mean": 7.59, "tensor": [[7.17, 0.01, -0.02], [-0.03, 7.06, 0.3], [-0.01, 0.79, 8.52]]}, {"site": "Nb5", "mean": 7.44, "tensor": [[7.04, 0.09, -0.14], [-0.01, 8.28, -0.86], [0, -0.75, 6.99]]}, {"site": "Nb6", "mean": 7.07, "tensor": [[6.75, 0.27, 0.36], [-0.17, 6.42, -0.34], [-0.06, -0.17, 8.04]]}, {"site": "Nb7", "mean": 7.07, "tensor": [[6.76, -0.21, -0.38], [0.16, 6.42, -0.34], [0.04, -0.17, 8.03]]}, {"site": "Nb8", "mean": 7.44, "tensor": [[7.04, -0.06, 0.29], [-0.01, 8.28, -0.85], [-0.05, -0.75, 6.99]]}, {"site": "Nb9", "mean": 7.59, "tensor": [[7.17, -0.07, -0.05], [-0.03, 7.06, 0.3], [0, 0.79, 8.52]]}, {"site": "Nb10", "mean": 7.29, "tensor": [[7.03, -0.39, 0.27], [0.05, 8.17, 0.08], [-0.21, 0.23, 6.66]]}, {"site": "Nb11", "mean": 8.56, "tensor": [[9.17, 0.12, 0.44], [0.12, 8.35, -0.25], [0.46, 0.13, 8.15]]}, {"site": "Nb12", "mean": 7.6, "tensor": [[7.14, -0.17, -0.09], [0.06, 7.27, 0.85], [-0.03, 0.88, 8.39]]}, {"site": "Mo", "mean": 4.99, "tensor": [[4.3, 0, 0.01], [0, 5.35, 0.97], [0, -1.03, 5.33]]}, {"site": "O1", "mean": -2.92, "tensor": [[-1.01, 0.06, 0.18], [-0.04, -2.04, -2.14], [-0.07, -1.93, -5.71]]}, {"site": "O2", "mean": -2.26, "tensor": [[-1.5, -0.98, 0], [-1.32, -4.38, 0.4], [0.15, 0.75, -0.9]]}, {"site": "O3", "mean": -3.04, "tensor": [[-5.25, -0.07, 0.06], [-0.11, -2.42, 0.32], [-0.05, 0.33, -1.46]]}, {"site": "O4", "mean": -3.13, "tensor": [[-1.24, -0.01, 0.02], [0, -1.79, -1.91], [0.01, -2.04, -6.34]]}, {"site": "O5", "mean": -2.88, "tensor": [[-0.96, 0.07, 0], [0.17, -5.82, 1.86], [-0.05, 1.6, -1.86]]}, {"site": "O6", "mean": -2.67, "tensor": [[-0.92, 0, 0.07], [0.03, -1.78, -1.36], [0.09, -1.58, -5.32]]}, {"site": "O7", "mean": -3.0, "tensor": [[-1.19, -0.04, 0.03], [0.07, -6.18, 1.89], [-0.02, 1.62, -1.63]]}, {"site": "O8", "mean": -3.13, "tensor": [[-5.47, -0.04, -0.07], [0.01, -1.51, -0.3], [0.03, -0.25, -2.41]]}, {"site": "O9", "mean": -3.14, "tensor": [[-5.56, 0.01, 0.01], [0.02, -2.42, 0.28], [-0.01, 0.16, -1.42]]}, {"site": "O10", "mean": -2.91, "tensor": [[-1.17, -0.04, -0.07], [0.02, -1.58, -1.46], [0.07, -1.82, -5.98]]}, {"site": "O11", "mean": -2.9, "tensor": [[-1.02, -0.24, 0.07], [0.05, -5.63, 1.92], [-0.04, 2.18, -2.05]]}, {"site": "O12", "mean": -3.12, "tensor": [[-5.47, 0.06, 0.06], [-0.05, -1.47, -0.26], [0.15, -0.27, -2.4]]}, {"site": "O13", "mean": -3.25, "tensor": [[-7.16, -0.05, -0.21], [-0.09, -1.32, 0.06], [-0.32, 0, -1.26]]}, {"site": "O14", "mean": -3.11, "tensor": [[-5.53, 0.03, -0.02], [-0.04, -2.32, 0.28], [0.02, 0.35, -1.49]]}, {"site": "O15", "mean": -2.22, "tensor": [[-1.49, 0.02, -0.98], [-0.13, -0.85, -0.67], [-1.32, -0.34, -4.31]]}, {"site": "O16", "mean": -2.22, "tensor": [[-1.49, -0.02, 0.97], [0.13, -0.85, -0.67], [1.32, -0.34, -4.31]]}, {"site": "O17", "mean": -3.12, "tensor": [[-5.53, -0.05, 0.04], [-0.01, -2.32, 0.28], [0, 0.35, -1.49]]}, {"site": "O18", "mean": -3.24, "tensor": [[-7.15, -0.05, -0.19], [-0.08, -1.32, 0.06], [-0.32, -0.01, -1.26]]}, {"site": "O19", "mean": -3.12, "tensor": [[-5.47, -0.06, -0.1], [0.05, -1.47, -0.26], [-0.16, -0.27, -2.4]]}, {"site": "O20", "mean": -2.9, "tensor": [[-1.02, 0.18, -0.06], [-0.06, -5.64, 1.92], [0.04, 2.18, -2.05]]}, {"site": "O21", "mean": -2.91, "tensor": [[-1.17, 0.04, 0.1], [-0.02, -1.58, -1.46], [-0.05, -1.82, -5.98]]}, {"site": "O22", "mean": -3.14, "tensor": [[-5.56, 0, 0.01], [0.02, -2.42, 0.28], [0, 0.16, -1.42]]}, {"site": "O23", "mean": -3.13, "tensor": [[-5.47, 0.03, 0.03], [0, -1.51, -0.3], [-0.01, -0.25, -2.41]]}, {"site": "O24", "mean": -3.0, "tensor": [[-1.19, 0.11, -0.07], [-0.06, -6.18, 1.89], [0.01, 1.63, -1.64]]}, {"site": "O25", "mean": -2.68, "tensor": [[-0.92, -0.02, -0.1], [0.04, -1.78, -1.36], [0.12, -1.58, -5.33]]}, {"site": "O26", "mean": -2.88, "tensor": [[-0.96, 0.15, -0.04], [0.17, -5.82, 1.87], [-0.05, 1.6, -1.86]]}, {"site": "O27", "mean": -3.13, "tensor": [[-1.24, 0.03, 0.05], [0.02, -1.79, -1.91], [0.04, -2.05, -6.34]]}, {"site": "O28", "mean": -3.04, "tensor": [[-5.25, 0.06, -0.05], [0.12, -2.42, 0.32], [0.05, 0.33, -1.46]]}, {"site": "O29", "mean": -2.26, "tensor": [[-1.51, 0.99, 0], [1.32, -4.38, 0.4], [-0.15, 0.75, -0.9]]}, {"site": "O30", "mean": -2.92, "tensor": [[-1.01, -0.05, -0.2], [0.04, -2.04, -2.14], [0.06, -1.93, -5.71]]}, {"site": "O31", "mean": -2.84, "tensor": [[-0.96, -0.12, 0.04], [-0.14, -5.71, 1.72], [0.06, 1.57, -1.84]]}, {"site": "O32", "mean": -3.06, "tensor": [[-1.11, -0.18, -0.46], [-0.18, -2.01, -1.78], [-0.47, -1.85, -6.06]]}, {"site": "O33", "mean": -2.83, "tensor": [[-0.96, -0.04, 0.06], [-0.17, -5.7, 1.72], [0.07, 1.57, -1.84]]}]}, "ground_state": {"method": "r²SCAN", "program": "dft", "energy_above_hull_meV_per_atom": 0, "magnetic_order": "none"}, "run_times": {"this_property": ["HSE06 single point (46 atoms, 8 k-points): 87 s on 16 vCPUs (Intel Xeon).", "HSE06 DFPT permittivity and Born charges with their ground state (46 atoms, 8 k-points, further k-points of its own for the field's response): 12 min on 32 vCPUs (Intel Xeon).", "Together these used 6.7 vCPU-hours."]}}